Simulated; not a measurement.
{"series": "Capture at the (-1/-2) level of Pt on a cation's site, in several hosts", "what_changes": "the host", "about": "These values are gathered from the members' own records, and the series may have further members that aren't given here. A pair of members is compared in the methods that have both. The methods disagree on it if two put it in opposite orders, each by more than any stated margin, and it's otherwise too close to tell if one is within that margin. Signs are counted likewise. A percentage is null where the mean size is within the margin. Agreement between methods doesn't show that they're right.", "quantities": [{"quantity": "the level above the valence band, in eV", "methods_and_checks": ["DFT, in supercells of 120 to 224 sites, with the screened hybrid HSE06, r²SCAN with 1/ε∞ of exact exchange (DD-r²SCAN), the middle-range hybrid HISS and plain r²SCAN. Each has its own band edges and its own curves, along the line between the two charges' minima. A small v is a vacancy. HSE06's levels passed their lab check, missing 55 measured ones, mostly in Si, Ge and GaN, by 0.13 eV on average (10% of the gap), while HISS's and r²SCAN's failed it. HSE06's differences within a host missed by 0.14 eV, nearly their own mean size, its only three in oxides were about 0.4 eV too shallow, and no gate oxide or silicon nitride was checked."], "members": [{"member": "Pt_Ga in zinc-blende GaAs", "note": "Its own record has further notes.", "HSE06": 1.17, "DD-r²SCAN": 1.13, "HISS": 1.3, "r²SCAN": 0.95}, {"member": "Pt_Ga in zinc-blende GaP", "note": "Its own record has further notes.", "HSE06": 1.51, "DD-r²SCAN": 1.48, "HISS": 1.68, "r²SCAN": 1.23}, {"member": "Pt_Ga in wurtzite GaN", "note": "Its own record has further notes. It's outside the gap in r²SCAN.", "HSE06": 3.06, "DD-r²SCAN": 3.32, "HISS": 3.5, "r²SCAN": 2.54}, {"member": "Pt_Ti in rutile TiO₂", "note": "Its own record has further notes.", "HSE06": 3.11, "DD-r²SCAN": 3.11, "HISS": 3.93, "r²SCAN": 2.13}, {"member": "Pt_Al in wurtzite AlN", "HSE06": 3.6, "DD-r²SCAN": 4.15, "HISS": 4.15, "r²SCAN": 3.08}, {"member": "Pt_Si in β-Si₃N₄", "note": "Its own record has further notes.", "HSE06": 3.22, "DD-r²SCAN": 3.79, "HISS": 3.73, "r²SCAN": 2.68}, {"member": "Pt_Mg in rock-salt MgO", "note": "Its own record has further notes.", "HSE06": 5.5, "DD-r²SCAN": 6.69, "HISS": 6.33, "r²SCAN": 4.69}, {"member": "Pt_Si in α-quartz SiO₂", "note": "Its own record has further notes.", "HSE06": 5.44, "HISS": 6.16, "r²SCAN": 4.69}, {"member": "Pt_Al in α-Al₂O₃", "note": "-2 is never the stable charge.", "HSE06": 6.09, "DD-r²SCAN": 7.28, "HISS": 6.85, "r²SCAN": 5.35}], "agreement": {"margin": 0.03, "all methods": {"on_each_member's_sign": {"agree": 9, "disagree": 0}, "on_each_pair's_order": {"agree": 33, "disagree": 2, "too_close_to_tell": 1}}, "HISS against HSE06": {"on_each_member's_sign": {"agree": 9, "disagree": 0}, "on_each_pair's_order": {"agree": 35, "disagree": 1}, "mean_difference": 0.548, "mean_absolute_difference_as_percent_of_the_mean_size": 15.1, "mean_absolute_difference_in_changes_between_members_as_percent_of_their_mean_size": 15.2}, "r²SCAN against HSE06": {"on_each_member's_sign": {"agree": 9, "disagree": 0}, "on_each_pair's_order": {"agree": 34, "disagree": 1, "too_close_to_tell": 1}, "mean_difference": -0.596, "mean_absolute_difference_as_percent_of_the_mean_size": 16.4, "mean_absolute_difference_in_changes_between_members_as_percent_of_their_mean_size": 14.4}, "DD-r²SCAN against HSE06": {"on_each_member's_sign": {"agree": 8, "disagree": 0}, "on_each_pair's_order": {"agree": 27, "disagree": 1}, "mean_difference": 0.461, "mean_absolute_difference_as_percent_of_the_mean_size": 14.0, "mean_absolute_difference_in_changes_between_members_as_percent_of_their_mean_size": 29.8}}}, {"quantity": "the mean of the two charges' relaxation energies, in eV", "methods_and_checks": ["DFT, in supercells of 120 to 224 sites, with the screened hybrid HSE06, r²SCAN with 1/ε∞ of exact exchange (DD-r²SCAN), the middle-range hybrid HISS and plain r²SCAN. Each has its own band edges and its own curves, along the line between the two charges' minima. A small v is a vacancy. These missed their lab check: 20 in HSE06, mostly in GaN, were too large by 0.17 eV on average (53% of their mean), as an offset and not a factor, though changes within a host were good to 28%."], "members": [{"member": "Pt_Ga in zinc-blende GaAs", "note": "Its own record has further notes."}, {"member": "Pt_Ga in zinc-blende GaP", "note": "Its own record has further notes.", "HSE06": 0.26, "HISS": 0.29, "r²SCAN": 0.22}, {"member": "Pt_Ga in wurtzite GaN", "note": "Its own record has further notes.", "HSE06": 0.77, "DD-r²SCAN": 0.8, "HISS": 0.83, "r²SCAN": 0.72}, {"member": "Pt_Ti in rutile TiO₂", "note": "Its own record has further notes.", "HSE06": 0.42, "HISS": 0.49, "r²SCAN": 0.31}, {"member": "Pt_Al in wurtzite AlN", "HSE06": 0.8, "DD-r²SCAN": 0.85, "HISS": 0.83, "r²SCAN": 0.81}, {"member": "Pt_Si in β-Si₃N₄", "note": "Its own record has further notes.", "HSE06": 0.86, "r²SCAN": 0.89}, {"member": "Pt_Mg in rock-salt MgO", "note": "Its own record has further notes.", "HSE06": 2.18, "DD-r²SCAN": 2.37, "HISS": 2.36}, {"member": "Pt_Si in α-quartz SiO₂", "note": "Its own record has further notes.", "HSE06": 1.09, "HISS": 1.12, "r²SCAN": 1.04}, {"member": "Pt_Al in α-Al₂O₃", "note": "-2 is never the stable charge.", "HSE06": 2.09, "DD-r²SCAN": 2.11, "HISS": 2.09, "r²SCAN": 2.09}]}, {"quantity": "the classical barrier to capturing an electron, in eV, where the level is in the gap and the curves give one under 2.5", "methods_and_checks": ["DFT, in supercells of 120 to 224 sites, with the screened hybrid HSE06, r²SCAN with 1/ε∞ of exact exchange (DD-r²SCAN), the middle-range hybrid HISS and plain r²SCAN. Each has its own band edges and its own curves, along the line between the two charges' minima. A small v is a vacancy. These missed their lab check: half of 16 in HSE06 were 0.12 to 2.3 eV where the measured activation energy is under 0.09, so a high one doesn't show that the real capture is slow."], "members": [{"member": "Pt_Ga in zinc-blende GaAs", "note": "Its own record has further notes.", "HSE06": 0.0, "DD-r²SCAN": 0.0, "HISS": 0.09, "r²SCAN": 0.04}, {"member": "Pt_Ga in zinc-blende GaP", "note": "Its own record has further notes."}, {"member": "Pt_Ga in wurtzite GaN", "note": "Its own record has further notes.", "DD-r²SCAN": 0.07, "HISS": 0.02}, {"member": "Pt_Ti in rutile TiO₂", "note": "Its own record has further notes.", "HSE06": 0.01, "DD-r²SCAN": 0.0, "HISS": 0.03, "r²SCAN": 0.04}, {"member": "Pt_Al in wurtzite AlN", "note": "HSE06's, DD-r²SCAN's and r²SCAN's rest on an extended curve."}, {"member": "Pt_Si in β-Si₃N₄", "note": "Its own record has further notes. HISS's rests on an extended curve."}, {"member": "Pt_Mg in rock-salt MgO", "note": "Its own record has further notes.", "DD-r²SCAN": 0.04}, {"member": "Pt_Si in α-quartz SiO₂", "note": "Its own record has further notes."}, {"member": "Pt_Al in α-Al₂O₃", "note": "-2 is never the stable charge. HSE06's, DD-r²SCAN's and HISS's rest on an extended curve.", "HSE06": 0.02, "r²SCAN": 0.0}]}, {"quantity": "the classical barrier to capturing a hole, in eV, where the level is in the gap and the curves give one under 2.5", "methods_and_checks": ["DFT, in supercells of 120 to 224 sites, with the screened hybrid HSE06, r²SCAN with 1/ε∞ of exact exchange (DD-r²SCAN), the middle-range hybrid HISS and plain r²SCAN. Each has its own band edges and its own curves, along the line between the two charges' minima. A small v is a vacancy. These missed their lab check: half of 16 in HSE06 were 0.12 to 2.3 eV where the measured activation energy is under 0.09, so a high one doesn't show that the real capture is slow."], "members": [{"member": "Pt_Ga in zinc-blende GaAs", "note": "Its own record has further notes. HSE06's is not found, as the level stops moving."}, {"member": "Pt_Ga in zinc-blende GaP", "note": "Its own record has further notes. HSE06's is not found, as the level stops moving."}, {"member": "Pt_Ga in wurtzite GaN", "note": "Its own record has further notes. HSE06's and HISS's rest on an extended curve."}, {"member": "Pt_Ti in rutile TiO₂", "note": "Its own record has further notes. HSE06's is over 2.5."}, {"member": "Pt_Al in wurtzite AlN", "note": "HSE06's is over 2.5. r²SCAN's rests on an extended curve."}, {"member": "Pt_Si in β-Si₃N₄", "note": "Its own record has further notes. HSE06's, DD-r²SCAN's, HISS's and r²SCAN's rest on an extended curve."}, {"member": "Pt_Mg in rock-salt MgO", "note": "Its own record has further notes. HSE06's and r²SCAN's rest on an extended curve."}, {"member": "Pt_Si in α-quartz SiO₂", "note": "Its own record has further notes. HSE06's is over 2.5."}, {"member": "Pt_Al in α-Al₂O₃", "note": "-2 is never the stable charge. HSE06's and r²SCAN's rest on an extended curve."}]}]}